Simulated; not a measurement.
{"formula": "SrPd4Sn12", "space_group": "Im-3", "property": "plasma frequency and Fermi velocity", "method": {"name": "r²SCAN", "program": "The DFT code and BoltzTraP2 26.3.1", "known_error": "In our tests on 28 metals, its plasma frequencies missed the measured ones by 13% in the median and were mostly too high, most of all in the magnets Fe and FeSn, at 1.7 and 2.6 times the measured."}, "notes": ["BoltzTraP2 interpolated the bands from 1471 irreducible k-points. The sums over the Fermi surface are at 300 K, without spin–orbit coupling. The plasma frequency is Drude's, unscreened. All electrons are taken to have one mean free path λ, which isn't calculated. Correlations that make electrons heavier are left out.", "The remaining notes are on the crystal's structure and ground state.", "r²SCAN puts grey tin, the reference for Sn, about 0.1 eV per atom too far below white tin, the metal (against the real difference in Mehl et al., arXiv:2010.07168). So a metal's formation energy can be about 0.1 eV too high for each Sn atom, as our fit to measured intermetallics also finds, with a wide scatter. That changes its energy above the hull only where elemental Sn is a competing phase."], "values": {"plasma_frequency_eV": 3.17, "rms_fermi_velocity_1e5_m_per_s": 4.64, "resistivity_times_mean_free_path_1e-16_ohm_m2": 25.1}, "structure": {"cell": {"a": 9.481}, "sites": [["Sr", "2a", 0, 0, 0], ["Pd", "8c", 0.25, 0.25, 0.25], ["Sn", "24g", 0, 0.1604, 0.3455]], "relaxed_in": "r²SCAN", "starting_structure": "a calculated one from the Alexandria database"}, "ground_state": {"method": "r²SCAN", "program": "dft", "energy_above_hull_meV_per_atom": 32, "magnetic_order": "none"}, "notes_on_the_results": {"notes": ["On their own k-mesh, these sums have 0.45 states per eV and atom at the Fermi level."]}, "run_times": {"this_property": ["r²SCAN single point with band energies, 12 runs (17 atoms, 5×5×5 k-mesh): from 6 s (bands at 18 k-points) to 1.8 min (bands at 735 k-points) on 16 vCPUs, summing to 7.8 min.", "BoltzTraP2, band interpolation and Boltzmann transport, 6 runs (17 atoms, 6 bands): from 3 s (35 irreducible k-points) to 20 s (1,471 irreducible k-points) on 4 vCPUs (Intel Xeon), summing to 41 s.", "Together these used 2.1 vCPU-hours."]}}